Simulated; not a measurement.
{"formula": "SrCu3As2", "space_group": "C2/m", "property": "orbital make-up of the electronic states", "method": {"name": "r²SCAN, with Löwdin's projections of the states", "program": "our DFT code", "known_error": "In our tests on 61 crystals, our DFT code and VASP agreed within 0.05 eV on a centre and 1 point on a share nine times in ten, but another choice of orbitals often changes a share by 10 to 60% of itself, and typically moves a centre by 0.1 eV, or by 0.3 for an early metal's d and 0.7 for a metal's p."}, "notes": ["Our DFT code projects the states on free atoms' orbitals, made orthogonal by Löwdin's method, and our own script averages over energy, so counts and shares are approximate.", "A shell's centre is the mean energy of the middle 80% of its filled states, over all its element's atoms, and its marks are the means around their 10% and 90% points. Its count includes its share of the bonds, so a formally empty shell has one too.", "Energies are from the Fermi level, and states are counted down to −12 eV, or −17 for As 4s and As 4p. A shell may have gaps between its marks, so its centre is a mean and needn't be a level. Weight in a distant band can pull a mark far out, and the centre too.", "Densities of states are of both spins, and are converged to about 5%, except beside narrow peaks and in dips. Those at the Fermi level are averaged over about 0.1 eV, so beside a steep edge they take in its tail.", "The rest of the states lies in shells that aren't named, such as most elements' outer s, or in no orbital, as between the atoms. Most metals' empty p shells aren't projected on, so their neighbours' counts and shares take in part of that weight.", "The empty d shell of Sr is projected on for the shares, and not for the counts.", "The d shell of Sr is wide enough to take in part of the neighbours' states, so its weight at the Fermi level can be too high."], "values": {"filled_shells": {"Cu 3d": {"electrons_per_atom": 9.8, "centre_eV": -3.11, "lower_mark_eV": -4.4, "upper_mark_eV": -1.9}, "As 4s": {"electrons_per_atom": 1.7, "centre_eV": -11.37, "lower_mark_eV": -12.4, "upper_mark_eV": -5.8}, "As 4p": {"electrons_per_atom": 4.3, "centre_eV": -3.46, "lower_mark_eV": -5.9, "upper_mark_eV": -0.8}}, "states_at_the_fermi_level_per_eV_per_atom": 0.28, "mean_states_per_eV_per_atom_in_ranges_from_the_fermi_level": {"−1.5 to 0 eV": 0.48, "−0.3 to 0 eV": 0.27, "0 to 0.3 eV": 0.29, "0 to 1.5 eV": 0.17}, "shares_at_the_fermi_level_percent": {"As 4p": 52, "Cu 3d": 25, "Sr 4d": 10, "As 4s": 3, "the rest": 10}, "states_at_the_fermi_level_per_eV_per_atom_of_its_element": {"Sr 4d": 0.16, "Cu 3d": 0.14, "As 4s": 0.025, "As 4p": 0.43}}, "structure": {"cell": {"a": 15.437, "b": 4.049, "c": 7.522, "beta": 114.1}, "sites": [["Sr", "4i", 0.143, 0, 0.0608], ["Cu", "4i", 0.0481, 0, 0.3973], ["Cu", "4i", 0.3093, 0, 0.5458], ["Cu", "4i", 0.4109, 0, 0.3619], ["As", "4i", 0.1955, 0, 0.69], ["As", "4i", 0.4782, 0, 0.7909]], "relaxed_in": "r²SCAN", "starting_structure": "a calculated one from the Alexandria database"}, "ground_state": {"method": "r²SCAN", "program": "our DFT code", "energy_above_hull_meV_per_atom": 5, "magnetic_order": "none"}, "notes_on_the_results": {"notes": ["Within 1.5 eV of the Fermi level the density of states, per eV and atom and averaged over about 0.1 eV, is highest (0.75) at the lower end of that range. Within 1.5 eV of the Fermi level it is lowest (0.019) at +1.00 eV."]}, "run_times": {"this_property": ["Our DFT code, r²SCAN single point with density of states, 2 runs (12 atoms, 405 k-points, 2,890-point k-mesh for the density of states): 88 to 97 s each on 16 vCPUs (AMD EPYC).", "Of these, the runs added for the analysis of the shells (methods run: r²SCAN) used 23 vCPU-minutes.", "Of these, the runs added for the analysis of the Fermi level (methods run: r²SCAN) used 26 vCPU-minutes.", "A calculation may also rest on runs that weren't added for it."]}}